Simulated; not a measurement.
{"formula": "Cu6InO8Cl", "space_group": "Fm-3m", "property": "orbital make-up of the electronic states", "method": {"name": "r²SCAN, with Löwdin's projections of the states", "program": "our DFT code", "known_error": "In our tests on 61 crystals, our DFT code and VASP agreed within 0.05 eV on a centre and 1 point on a share nine times in ten, but another choice of orbitals often changes a share by 10 to 60% of itself, and typically moves a centre by 0.1 eV, or by 0.3 for an early metal's d and 0.7 for a metal's p."}, "notes": ["Our DFT code projects the states on free atoms' orbitals, made orthogonal by Löwdin's method, and our own script averages over energy, so counts and shares are approximate.", "A shell's centre is the mean energy of the middle 80% of its filled states, over all its element's atoms, and its marks are the means around their 10% and 90% points. Its count includes its share of the bonds, so a formally empty shell has one too.", "What a shell has below the lowest energy that is counted, as in the 2s bands of N, O and F, is left out, so its count can be short.", "Energies are from the Fermi level, and states are counted down to −12 eV, or −17 for In 5s. A shell may have gaps between its marks, so its centre is a mean and needn't be a level. Weight in a distant band can pull a mark far out, and the centre too.", "Densities of states are of both spins, and are converged to about 5%, except beside narrow peaks and in dips. Those at the Fermi level are averaged over about 0.1 eV, so beside a steep edge they take in its tail.", "The rest of the states lies in shells that aren't named, such as most elements' outer s, or in no orbital, as between the atoms. Most metals' empty p shells aren't projected on, so their neighbours' counts and shares take in part of that weight.", "These states are calculated without spin–orbit coupling, which would split In 5p.", "The remaining notes are on the crystal's structure and ground state.", "Without a U, r²SCAN can turn an insulating oxide or halide with moments into a metal.", "r²SCAN can give a metal moments that are too large, or that the real one lacks, and can choose the wrong order."], "caution": "The crystal's structure or ground state is in some doubt; see the notes after the results.", "structure": {"cell": {"a": 9.099}, "sites": [["Cu", "24d", 0, 0.25, 0.25], ["In", "4a", 0, 0, 0], ["Cl", "4b", 0.5, 0.5, 0.5], ["O", "32f", 0.1427, 0.1427, 0.1427]], "relaxed_in": "r²SCAN", "starting_structure": "a calculated one from the Materials Project"}, "values": {"filled_shells": {"Cu 3d": {"electrons_per_atom": 9.2, "centre_eV": -3.02, "lower_mark_eV": -5.7, "upper_mark_eV": -1.6}, "In 5s": {"electrons_per_atom": 0.6, "centre_eV": -5.65, "lower_mark_eV": -7.6, "upper_mark_eV": -2.5}, "In 5p": {"electrons_per_atom": 0.7, "centre_eV": -4.63, "lower_mark_eV": -6.7, "upper_mark_eV": -1.6}, "Cl 3p": {"electrons_per_atom": 5.7, "centre_eV": -2.5, "lower_mark_eV": -3.8, "upper_mark_eV": -1.3}, "O 2p": {"electrons_per_atom": 5.0, "centre_eV": -4.32, "lower_mark_eV": -6.7, "upper_mark_eV": -1.4}}, "states_at_the_fermi_level_per_eV_per_atom": 0.14, "mean_states_per_eV_per_atom_in_ranges_from_the_fermi_level": {"−1.5 to 0 eV": 0.4, "−0.3 to 0 eV": 0.28, "0 to 0.3 eV": 0.17, "0 to 1.5 eV": 0.27}, "shares_at_the_fermi_level_percent": {"O 2p": 51, "Cu 3d": 42, "Cl 3p": 1, "In 5p": 1, "the rest": 5}, "states_at_the_fermi_level_per_eV_per_atom_of_its_element": {"Cu 3d": 0.15, "In 5s": 0.0, "In 5p": 0.012, "Cl 3p": 0.015, "O 2p": 0.14}}, "ground_state": {"method": "r²SCAN", "program": "our DFT code", "energy_above_hull_meV_per_atom": 0, "magnetic_order": "ferrimagnetic", "kind_of_order_is_decided_in_this_method": false}, "notes_on_the_results": {"notes": ["Within 1.5 eV of the Fermi level the density of states, per eV and atom and averaged over about 0.1 eV, is highest (1.56) at the lower end of that range. Within 1.5 eV of the Fermi level it is lowest (0.046) at −0.95 eV.", "The remaining notes are on the crystal's structure and ground state.", "The magnetic order is undecided, since the lowest states are too close to rank with confidence.", "In its magnetic order, a distortion strains the crystal by up to 0.5% and shifts atoms by up to 0.03 Å, which is averaged out in the structure that is given."]}, "run_times": {"this_property": ["Our DFT code, r²SCAN single point with density of states (16 atoms, 7×7×7 k-mesh, 13×13×13 k-mesh for the density of states, spin-polarised): 82 s on 16 vCPUs (AMD EPYC)."]}}